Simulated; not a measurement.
{"formula": "Ca3Au9Sb2", "space_group": "Immm", "property": "orbital make-up of the electronic states", "method": {"name": "r²SCAN, with Löwdin's projections of the states", "program": "our DFT code", "known_error": "In our tests on 61 crystals, our DFT code and VASP agreed within 0.05 eV on a centre and 1 point on a share nine times in ten, but another choice of orbitals often changes a share by 10 to 60% of itself, and typically moves a centre by 0.1 eV, or by 0.3 for an early metal's d and 0.7 for a metal's p."}, "notes": ["Our DFT code projects the states on free atoms' orbitals, made orthogonal by Löwdin's method, and our own script averages over energy, so counts and shares are approximate.", "A shell's centre is the mean energy of the middle 80% of its filled states, over all its element's atoms, and its marks are the means around their 10% and 90% points. Its count includes its share of the bonds, so a formally empty shell has one too.", "Energies are from the Fermi level, and states are counted down to −12 eV, or −17 for Sb 5s and Sb 5p. A shell may have gaps between its marks, so its centre is a mean and needn't be a level. Weight in a distant band can pull a mark far out, and the centre too.", "Densities of states are of both spins, and are converged to about 5%, except beside narrow peaks and in dips. Those at the Fermi level are averaged over about 0.1 eV, so beside a steep edge they take in its tail.", "The empty d shell of Ca is projected on for the shares, and not for the counts.", "The d shell of Ca is wide enough to take in part of the neighbours' states, so its weight at the Fermi level can be too high.", "These states are calculated without spin–orbit coupling, which would split Au 5d and Sb 5p."], "caution": "Some of these results are doubtful; see the notes after them.", "values": {"filled_shells": {"Au 5d": {"electrons_per_atom": 9.8, "centre_eV": -4.54, "lower_mark_eV": -5.9, "upper_mark_eV": -2.8}, "Sb 5s": {"electrons_per_atom": 1.8, "centre_eV": -9.56, "lower_mark_eV": -11.3, "upper_mark_eV": -2.5}, "Sb 5p": {"electrons_per_atom": 3.8, "centre_eV": -3.76, "lower_mark_eV": -6.9, "upper_mark_eV": -0.5}}, "states_at_the_fermi_level_per_eV_per_atom": 0.3, "mean_states_per_eV_per_atom_in_ranges_from_the_fermi_level": {"−1.5 to 0 eV": 0.35, "−0.3 to 0 eV": 0.28, "0 to 0.3 eV": 0.36, "0 to 1.5 eV": 0.37}, "shares_at_the_fermi_level_percent": {"Sb 5p": 26, "Ca 3d": 17, "Au 5d": 15, "Sb 5s": 2, "the rest": 40}, "states_at_the_fermi_level_per_eV_per_atom_of_its_element": {"Ca 3d": 0.24, "Au 5d": 0.07, "Sb 5s": 0.037, "Sb 5p": 0.56}}, "structure": {"cell": {"a": 4.391, "b": 10.358, "c": 13.55}, "sites": [["Ca", "2a", 0, 0, 0], ["Ca", "4i", 0, 0, 0.292], ["Au", "2d", 0.5, 0, 0.5], ["Au", "8l", 0, 0.2951, 0.1457], ["Au", "8l", 0, 0.3717, 0.344], ["Sb", "4h", 0, 0.1965, 0.5]], "relaxed_in": "r²SCAN", "starting_structure": "a calculated one from the Alexandria database"}, "ground_state": {"method": "r²SCAN", "program": "our DFT code", "energy_above_hull_meV_per_atom": 98, "magnetic_order": "none"}, "notes_on_the_results": {"notes": ["Within 1.5 eV of the Fermi level the density of states, per eV and atom and averaged over about 0.1 eV, is highest (0.43) at +0.35 eV. Within 1.5 eV of the Fermi level it is lowest (0.28) at −0.15 eV.", "The rest of the states lies in shells that aren't named, such as most elements' outer s, or in no orbital, as between the atoms. At the Fermi level it is so large that the named shells are a poor description. Most metals' empty p shells aren't projected on, so their neighbours' counts and shares take in part of that weight."]}, "run_times": {"this_property": ["Our DFT code, r²SCAN single point with density of states, 2 runs (14 atoms, 9×9×9 k-mesh, 16×16×16 k-mesh for the density of states): 1.7 to 3.1 min each on 16 vCPUs.", "Of these, the runs added for the analysis of the shells (methods run: r²SCAN) used 27 vCPU-minutes.", "Of these, the runs added for the analysis of the Fermi level (methods run: r²SCAN) used 50 vCPU-minutes.", "A calculation may also rest on runs that weren't added for it."]}}